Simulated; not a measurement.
{"material": "amorphous B₂O₃ on monolayer WSe₂", "family": "amorphous insulators on monolayer channels", "design": {"channel": "WSe2", "host": "B", "guest": null, "share": 0.3, "nitrogen": 0}, "what": "one periodic stack of amorphous B₂O₃ and monolayer WSe₂, with two interfaces", "formula": "W12B62H8O97Se24", "method": "A stack is periodic, with one perfect trigonal prismatic sheet of 12 formula units between the two faces of a film of the insulator. The film was melted and quenched alone by the learned potential PET-MAD, with every mass set to 25 u, and four hydrogens on each face, which extra anions balance (two H₂O in an oxide). Restraints kept it within 21 Å, the anions apart, and each hydrogen on an anion near its face. That potential, with D3's dispersion, laid the sheet on the film and set the stack's height. Then r²SCAN+rVV10 relaxed its atoms for up to about eight steps at Γ, and r²SCAN at one other k-point lined up the sheet and the film's middle by the potentials at their atoms. The insulator's edges are medians over 6 cells of the glass alone, which PET-MAD quenched and r²SCAN relaxed. They are from PBE0 with 1/ε∞ of exact exchange, in one snapshot of PET-MAD's zero-point and 300 K vibrations. The sheet is cut from the 2H crystal, as r²SCAN+rVV10 relaxes that. Its edges are the free sheet's in HSE06, each moved as spin–orbit coupling moves r²SCAN's. The code is our DFT code, but for the crystal, the spin–orbit shifts and the glass's ε∞, which are VASP's.", "check_against_measurements": {"summary": "This method failed its check, against 20 barriers for holes by photoemission on MoS₂ and WS₂ of one or more layers. A change of insulator was 1.31 eV off (root mean square), where 0.5 was allowed and predicting no change gives 1.28. The values were 1.0 eV off, and the worst, one each of TiO₂ and ZnO, 2.5 eV. Three changes of channel on silica were 0.95 eV off, against 0.57. Six conduction edges by internal photoemission were from 0.4 eV too low to 1.4 eV too high. These figures are from before hydrogen was tethered to the anions in the melt. The channel's gap, which the barrier for electrons subtracts, is unchecked, as are the density, the permittivity and the bonds.", "properties": {}}, "caveats": ["The barriers rest on the dipoles of the film's faces, which the potential and the assumed amount of hydrogen set, and the standard errors leave that out. The potential feels no long-range field, and nothing keeps a film unpolarised. So a stack's barriers are for the film's middle, between faces whose own can differ by 2 eV. An insulator that is grown on a sheet may meet it quite differently, and its screening of the sheet's gap isn't included.", "A stack has a gap if r²SCAN gives it over 0.3 eV at its one k-point. The others are averaged in, and the mean is unsound if they are the majority.", "By our own rule, a cell is partly crystallised if its cations' strongest Bragg peak is over half a perfect crystal's. Glassy ones have 0.15 to 0.4 of it, and some lie between.", "The hybrid's gaps of these glasses can miss those of real films by about 2 eV either way. Silica's is 9.9 eV against a measured 8.9 (Afanas'ev and Stesmans, 2000).", "The quick quench leaves defects in some films, such as molecules of water, or silicon with under four anions."], "this_stack": {"electron_barrier_ev": 3.451, "hole_barrier_ev": 5.17, "r2scan_gap_at_one_k_point_ev": 2.309}, "mean_of_all_stacks": {"electron_barrier_ev": 2.712, "hole_barrier_ev": 5.909, "percent_with_a_gap": 100.0}, "partly_crystallised": false, "strongest_bragg_peak_of_the_cations": 0.144, "closest_pair_across_without_hydrogen": {"atoms": "Se–O", "angstrom": 3.15}, "hydrogens_on_no_anion": 0, "quench_ps": 15.0, "structure_from_learned_potential": {"lattice_angstrom": [[11.424, 0.0, 0.0], [-5.712, 9.894, 0.0], [0.0, 0.0, 28.699]], "sites_fractional": [["W", 0.1737, 0.671, 0.0655], ["Se", 0.84, 0.3363, 0.0078], ["Se", 0.8413, 0.3376, 0.1238], ["W", 0.3402, 0.0033, 0.0657], ["Se", 0.0067, 0.6699, 0.0074], ["Se", 0.0073, 0.6702, 0.1236], ["W", 0.1738, 0.1691, 0.0653], ["Se", 0.8402, 0.8364, 0.0077], ["Se", 0.8409, 0.8366, 0.1239], ["W", 0.3411, 0.5038, 0.0656], ["Se", 0.0066, 0.1695, 0.0076], ["Se", 0.0078, 0.1707, 0.123], ["W", 0.507, 0.8362, 0.0666], ["Se", 0.1744, 0.504, 0.0077], ["Se", 0.1738, 0.5043, 0.123], ["W", 0.5084, 0.3366, 0.0654], ["Se", 0.1739, 0.0029, 0.0074], ["Se", 0.1736, 0.0033, 0.1236], ["W", 0.674, 0.6697, 0.066], ["Se", 0.3411, 0.3367, 0.0075], ["Se", 0.3411, 0.336, 0.1228], ["W", 0.8407, 0.0029, 0.0659], ["Se", 0.508, 0.6704, 0.0082], ["Se", 0.5067, 0.6691, 0.1241], ["W", 0.674, 0.1705, 0.0661], ["Se", 0.3416, 0.8372, 0.0079], ["Se", 0.3397, 0.8367, 0.124], ["W", 0.8403, 0.5034, 0.0657], ["Se", 0.5078, 0.1695, 0.0076], ["Se", 0.5069, 0.1701, 0.1238], ["W", 0.0072, 0.8368, 0.0656], ["Se", 0.6744, 0.5038, 0.0075], ["Se", 0.6739, 0.503, 0.1238], ["W", 0.0069, 0.3371, 0.0655], ["Se", 0.6737, 0.0025, 0.009], ["Se", 0.6745, 0.0038, 0.1241], ["O", 0.4065, 0.8495, 0.8425], ["B", 0.3804, 0.0427, 0.3463], ["O", 0.635, 0.9831, 0.4011], ["B", 0.8063, 0.7524, 0.8265], ["O", 0.6447, 0.238, 0.8402], ["O", 0.4831, 0.9795, 0.7477], ["O", 0.1815, 0.6925, 0.427], ["O", 0.1211, 0.0867, 0.6391], ["O", 0.1218, 0.0614, 0.3312], ["B", 0.8239, 0.7197, 0.5511], ["O", 0.1711, 0.0206, 0.7412], ["O", 0.3016, 0.8518, 0.582], ["O", 0.3383, 0.7458, 0.7689], ["O", 0.7479, 0.3942, 0.7788], ["B", 0.377, 0.5828, 0.5664], ["O", 0.0127, 0.9018, 0.2447], ["B", 0.6443, 0.5534, 0.3511], ["B", 0.7509, 0.4271, 0.3285], ["O", 0.315, 0.2909, 0.871], ["B", 0.5869, 0.6476, 0.281], ["B", 0.7565, 0.5533, 0.6896], ["B", 0.0136, 0.7374, 0.8353], ["B", 0.2168, 0.9537, 0.7133], ["O", 0.3305, 0.4832, 0.3773], ["B", 0.5548, 0.2113, 0.5915], ["O", 0.1051, 0.133, 0.2305], ["O", 0.3378, 0.2294, 0.7115], ["B", 0.7489, 0.2342, 0.2904], ["B", 0.0265, 0.1109, 0.6192], ["B", 0.1621, 0.5562, 0.3078], ["O", 0.9559, 0.4388, 0.7427], ["O", 0.3578, 0.1512, 0.3436], ["O", 0.4815, 0.4251, 0.6681], ["O", 0.2477, 0.8648, 0.7339], ["B", 0.8285, 0.8849, 0.6025], ["B", 0.9941, 0.2869, 0.5789], ["B", 0.52, 0.8211, 0.2714], ["O", 0.4794, 0.0796, 0.5784], ["O", 0.7384, 0.8526, 0.4207], ["O", 0.4923, 0.4299, 0.8206], ["B", 0.804, 0.3144, 0.5638], ["O", 0.5818, 0.8713, 0.2296], ["B", 0.0945, 0.2484, 0.231], ["O", 0.8749, 0.4056, 0.5288], ["B", 0.0058, 0.4395, 0.5197], ["B", 0.703, 0.8654, 0.7775], ["O", 0.2196, 0.9712, 0.8923], ["O", 0.6017, 0.5743, 0.7585], ["B", 0.0226, 0.4051, 0.7745], ["O", 0.0802, 0.6812, 0.8318], ["O", 0.062, 0.376, 0.5437], ["O", 0.8335, 0.5301, 0.2983], ["O", 0.426, 0.7239, 0.905], ["B", 0.8849, 0.1309, 0.2713], ["B", 0.6734, 0.6798, 0.7278], ["O", 0.3642, 0.8045, 0.4798], ["O", 0.9403, 0.7966, 0.8378], ["B", 0.3512, 0.6062, 0.8795], ["O", 0.8935, 0.0128, 0.6188], ["O", 0.5262, 0.7189, 0.2947], ["B", 0.1975, 0.0278, 0.6312], ["B", 0.5608, 0.3796, 0.6487], ["O", 0.9785, 0.2426, 0.2466], ["O", 0.8636, 0.2554, 0.5891], ["O", 0.7742, 0.8462, 0.8127], ["O", 0.4858, 0.6141, 0.5935], ["B", 0.3329, 0.4774, 0.4236], ["O", 0.3974, 0.8393, 0.3977], ["B", 0.2622, 0.41, 0.3389], ["O", 0.8034, 0.1169, 0.905], ["O", 0.7549, 0.3937, 0.9036], ["O", 0.4917, 0.849, 0.5467], ["O", 0.2264, 0.9645, 0.6665], ["O", 0.1478, 0.2147, 0.7512], ["B", 0.6075, 0.0284, 0.7674], ["B", 0.3283, 0.8251, 0.3123], ["O", 0.9826, 0.8228, 0.3236], ["O", 0.2901, 0.9186, 0.3267], ["O", 0.0624, 0.2366, 0.6031], ["O", 0.3395, 0.4845, 0.533], ["O", 0.1946, 0.4555, 0.3121], ["B", 0.2169, 0.1543, 0.7345], ["B", 0.7299, 0.7284, 0.4184], ["B", 0.0345, 0.3611, 0.8584], ["B", 0.6563, 0.9028, 0.432], ["O", 0.7874, 0.1375, 0.2956], ["O", 0.2518, 0.0293, 0.5891], ["O", 0.3178, 0.4858, 0.899], ["O", 0.8923, 0.6835, 0.5209], ["O", 0.5922, 0.5522, 0.3077], ["O", 0.9731, 0.3693, 0.819], ["O", 0.262, 0.3728, 0.4556], ["B", 0.358, 0.8651, 0.7496], ["O", 0.5497, 0.9639, 0.9056], ["B", 0.1585, 0.9492, 0.4257], ["O", 0.1973, 0.3682, 0.2157], ["O", 0.0318, 0.5141, 0.294], ["O", 0.3039, 0.6472, 0.5734], ["B", 0.5109, 0.9636, 0.3899], ["O", 0.6841, 0.8029, 0.7355], ["B", 0.1982, 0.3503, 0.742], ["B", 0.4578, 0.8436, 0.8841], ["O", 0.6892, 0.1659, 0.7686], ["O", 0.1408, 0.417, 0.7608], ["B", 0.0563, 0.9345, 0.3496], ["O", 0.0836, 0.5319, 0.4868], ["O", 0.8969, 0.8356, 0.5768], ["B", 0.6811, 0.0422, 0.9046], ["O", 0.1229, 0.3122, 0.8587], ["O", 0.2654, 0.2953, 0.3266], ["O", 0.6928, 0.8074, 0.6095], ["B", 0.6486, 0.3219, 0.8756], ["B", 0.8505, 0.4605, 0.7471], ["O", 0.6402, 0.6676, 0.2365], ["B", 0.4892, 0.8482, 0.4992], ["O", 0.964, 0.6339, 0.4502], ["B", 0.2516, 0.1711, 0.3349], ["O", 0.6564, 0.6484, 0.3819], ["O", 0.4088, 0.5851, 0.454], ["O", 0.7296, 0.6585, 0.6896], ["O", 0.708, 0.2552, 0.2479], ["O", 0.7137, 0.6188, 0.832], ["B", 0.965, 0.5832, 0.2858], ["O", 0.4949, 0.0621, 0.3683], ["O", 0.7914, 0.6899, 0.45], ["B", 0.3655, 0.7845, 0.5681], ["O", 0.8491, 0.5593, 0.7206], ["O", 0.2473, 0.6893, 0.316], ["O", 0.5297, 0.3201, 0.886], ["O", 0.0019, 0.4036, 0.8984], ["O", 0.2545, 0.9795, 0.4513], ["B", 0.0043, 0.8102, 0.2768], ["B", 0.0034, 0.0161, 0.25], ["B", 0.2495, 0.3624, 0.8754], ["O", 0.3083, 0.4207, 0.7137], ["B", 0.4499, 0.3494, 0.8595], ["O", 0.7447, 0.3052, 0.3278], ["O", 0.6793, 0.4566, 0.3598], ["B", 0.3154, 0.7795, 0.4353], ["B", 0.6968, 0.2658, 0.7962], ["B", 0.621, 0.6873, 0.5865], ["B", 0.3447, 0.9869, 0.5833], ["O", 0.6579, 0.9524, 0.7863], ["B", 0.3758, 0.3586, 0.6973], ["O", 0.6786, 0.2908, 0.5727], ["B", 0.3482, 0.7336, 0.8146], ["B", 0.3345, 0.4809, 0.4869], ["O", 0.0566, 0.9164, 0.3975], ["O", 0.6968, 0.4482, 0.6588], ["B", 0.0749, 0.62, 0.4568], ["O", 0.4499, 0.8784, 0.2899], ["O", 0.3182, 0.6119, 0.8342], ["O", 0.8934, 0.0141, 0.2705], ["O", 0.5031, 0.2665, 0.622], ["O", 0.6861, 0.6427, 0.557], ["B", 0.8807, 0.6664, 0.4739], ["O", 0.0231, 0.7064, 0.2631], ["B", 0.6039, 0.5412, 0.8037], ["O", 0.6058, 0.8829, 0.4762], ["H", 0.7084, 0.1961, 0.2241], ["H", 0.6297, 0.8257, 0.2197], ["H", 0.6833, 0.6148, 0.2313], ["H", 0.273, 0.3604, 0.2051], ["H", 0.0257, 0.3723, 0.926], ["H", 0.1709, 0.0177, 0.8853], ["H", 0.8368, 0.3896, 0.8974], ["H", 0.3109, 0.0351, 0.8833]]}, "structure_after_r2scan": {"lattice_angstrom": [[11.424, 0.0, 0.0], [-5.712, 9.894, 0.0], [0.0, 0.0, 28.699]], "sites_fractional": [["W", 0.2205, 0.7227, 0.0639], ["Se", 0.8872, 0.3898, 0.0066], ["Se", 0.8875, 0.3894, 0.1225], ["W", 0.3871, 0.056, 0.064], ["Se", 0.0537, 0.7224, 0.0057], ["Se", 0.0544, 0.7234, 0.1223], ["W", 0.2208, 0.2221, 0.0638], ["Se", 0.8873, 0.8888, 0.0054], ["Se", 0.8875, 0.8896, 0.122], ["W", 0.3873, 0.5561, 0.0638], ["Se", 0.0542, 0.2229, 0.0057], ["Se", 0.0528, 0.2215, 0.1213], ["W", 0.5538, 0.8891, 0.064], ["Se", 0.2209, 0.5564, 0.0056], ["Se", 0.221, 0.5567, 0.1222], ["W", 0.5547, 0.3892, 0.0639], ["Se", 0.221, 0.056, 0.0054], ["Se", 0.2206, 0.0557, 0.1222], ["W", 0.7208, 0.7225, 0.0639], ["Se", 0.3877, 0.3891, 0.0057], ["Se", 0.3878, 0.3892, 0.1218], ["W", 0.8866, 0.0553, 0.0634], ["Se", 0.5545, 0.7226, 0.0057], ["Se", 0.5539, 0.7223, 0.122], ["W", 0.7203, 0.2227, 0.0641], ["Se", 0.3871, 0.8892, 0.0057], ["Se", 0.3873, 0.8892, 0.1223], ["W", 0.8874, 0.5565, 0.0643], ["Se", 0.5537, 0.2223, 0.0057], ["Se", 0.5537, 0.2224, 0.1223], ["W", 0.0543, 0.8895, 0.0638], ["Se", 0.721, 0.5559, 0.0057], ["Se", 0.7206, 0.5561, 0.1223], ["W", 0.0544, 0.39, 0.0641], ["Se", 0.7198, 0.0562, 0.0059], ["Se", 0.7209, 0.0559, 0.1221], ["O", 0.359, 0.8443, 0.859], ["B", 0.3706, 0.0406, 0.3364], ["O", 0.6045, 0.953, 0.3919], ["B", 0.7996, 0.7409, 0.8358], ["O", 0.6483, 0.2128, 0.839], ["O", 0.4465, 0.9522, 0.7628], ["O", 0.1497, 0.7021, 0.4243], ["O", 0.1048, 0.0832, 0.6336], ["O", 0.1142, 0.0675, 0.3337], ["B", 0.7958, 0.7113, 0.5626], ["O", 0.1761, 0.0135, 0.7358], ["O", 0.2757, 0.8426, 0.5716], ["O", 0.2608, 0.736, 0.7866], ["O", 0.7404, 0.331, 0.7689], ["B", 0.3623, 0.5798, 0.5724], ["O", 0.0327, 0.9125, 0.2456], ["B", 0.6356, 0.5288, 0.3618], ["B", 0.7285, 0.4042, 0.3219], ["O", 0.322, 0.2748, 0.8689], ["B", 0.5966, 0.666, 0.298], ["B", 0.7627, 0.5185, 0.6856], ["B", 0.0429, 0.8111, 0.8563], ["B", 0.2064, 0.9389, 0.7053], ["O", 0.2776, 0.453, 0.3876], ["B", 0.5337, 0.1997, 0.5825], ["O", 0.1204, 0.1442, 0.2315], ["O", 0.3399, 0.2211, 0.7043], ["B", 0.7234, 0.2069, 0.2819], ["B", 0.0099, 0.1106, 0.6161], ["B", 0.1502, 0.5562, 0.3071], ["O", 0.9657, 0.4003, 0.7423], ["O", 0.3505, 0.1504, 0.3361], ["O", 0.4896, 0.4221, 0.665], ["O", 0.2398, 0.8491, 0.7225], ["B", 0.8074, 0.887, 0.6104], ["B", 0.9802, 0.2855, 0.5727], ["B", 0.5208, 0.8212, 0.269], ["O", 0.4522, 0.07, 0.5683], ["O", 0.6789, 0.7973, 0.4076], ["O", 0.5134, 0.4087, 0.8226], ["B", 0.7858, 0.3054, 0.5563], ["O", 0.5975, 0.8655, 0.2299], ["B", 0.1058, 0.2575, 0.2316], ["O", 0.8572, 0.4019, 0.5228], ["B", 0.9908, 0.4442, 0.5159], ["B", 0.6788, 0.8171, 0.7804], ["O", 0.1607, 0.9492, 0.8817], ["O", 0.63, 0.545, 0.7603], ["B", 0.0375, 0.3879, 0.7779], ["O", 0.0822, 0.7288, 0.8471], ["O", 0.0507, 0.3837, 0.5398], ["O", 0.8131, 0.5194, 0.296], ["O", 0.4587, 0.722, 0.8907], ["B", 0.8869, 0.1291, 0.2655], ["B", 0.6993, 0.6534, 0.7305], ["O", 0.3411, 0.7961, 0.4735], ["O", 0.9284, 0.8181, 0.8521], ["B", 0.3471, 0.6021, 0.8764], ["O", 0.8753, 0.0192, 0.6222], ["O", 0.5207, 0.728, 0.2994], ["B", 0.1744, 0.0174, 0.6245], ["B", 0.5585, 0.3685, 0.6426], ["O", 0.9864, 0.2475, 0.246], ["O", 0.8473, 0.2476, 0.5814], ["O", 0.734, 0.8085, 0.8216], ["O", 0.462, 0.6222, 0.6049], ["B", 0.2962, 0.4528, 0.4331], ["O", 0.3644, 0.8338, 0.3916], ["B", 0.2413, 0.4037, 0.3433], ["O", 0.833, 0.075, 0.8921], ["O", 0.7444, 0.3409, 0.9088], ["O", 0.4688, 0.8337, 0.5396], ["O", 0.1995, 0.9476, 0.6583], ["O", 0.1601, 0.21, 0.7495], ["B", 0.5708, 0.9707, 0.7737], ["B", 0.3186, 0.8253, 0.3005], ["O", 0.9789, 0.8277, 0.324], ["O", 0.2825, 0.9207, 0.3143], ["O", 0.0483, 0.2322, 0.5953], ["O", 0.3385, 0.4774, 0.542], ["O", 0.1868, 0.4602, 0.3155], ["B", 0.2232, 0.1473, 0.7297], ["B", 0.7155, 0.709, 0.4258], ["B", 0.0394, 0.3439, 0.8619], ["B", 0.6187, 0.8676, 0.4227], ["O", 0.7778, 0.1232, 0.2858], ["O", 0.226, 0.02, 0.5816], ["O", 0.3479, 0.4865, 0.8862], ["O", 0.8584, 0.6681, 0.5322], ["O", 0.5751, 0.5717, 0.3308], ["O", 0.9833, 0.3573, 0.8216], ["O", 0.2369, 0.3527, 0.4675], ["B", 0.3163, 0.8461, 0.7581], ["O", 0.578, 0.962, 0.8909], ["B", 0.1381, 0.9505, 0.4299], ["O", 0.2088, 0.3797, 0.2183], ["O", 0.0157, 0.5105, 0.2984], ["O", 0.2844, 0.6407, 0.5716], ["B", 0.4859, 0.9484, 0.3821], ["O", 0.7089, 0.7749, 0.7395], ["B", 0.2159, 0.3479, 0.7441], ["B", 0.4639, 0.8408, 0.8802], ["O", 0.6785, 0.0989, 0.7767], ["O", 0.1646, 0.413, 0.7681], ["B", 0.0481, 0.9391, 0.3506], ["O", 0.067, 0.543, 0.4846], ["O", 0.8712, 0.8351, 0.5835], ["B", 0.7096, 0.0162, 0.8913], ["O", 0.1315, 0.3001, 0.8628], ["O", 0.2628, 0.3018, 0.3278], ["O", 0.6741, 0.8082, 0.6219], ["B", 0.6449, 0.2824, 0.8774], ["B", 0.8503, 0.4079, 0.7417], ["O", 0.6873, 0.6953, 0.2624], ["B", 0.4654, 0.8315, 0.4921], ["O", 0.9471, 0.6585, 0.4584], ["B", 0.2452, 0.1748, 0.3329], ["O", 0.6827, 0.59, 0.4038], ["O", 0.3816, 0.5646, 0.4612], ["O", 0.7513, 0.6328, 0.6908], ["O", 0.6516, 0.2028, 0.2434], ["O", 0.7334, 0.6028, 0.8354], ["B", 0.9486, 0.5774, 0.2869], ["O", 0.4807, 0.0524, 0.36], ["O", 0.7898, 0.7372, 0.4657], ["B", 0.3428, 0.7753, 0.5615], ["O", 0.8497, 0.5029, 0.7132], ["O", 0.2388, 0.6908, 0.3065], ["O", 0.5242, 0.2793, 0.8865], ["O", 0.9924, 0.3705, 0.902], ["O", 0.2273, 0.9794, 0.4585], ["B", 0.0051, 0.8145, 0.2775], ["B", 0.0174, 0.0237, 0.2481], ["B", 0.2644, 0.3548, 0.8721], ["O", 0.3258, 0.4201, 0.7157], ["B", 0.4575, 0.3238, 0.86], ["O", 0.7332, 0.2886, 0.3178], ["O", 0.6454, 0.4156, 0.353], ["B", 0.2866, 0.7775, 0.4302], ["B", 0.6913, 0.2155, 0.7951], ["B", 0.5981, 0.686, 0.6001], ["B", 0.3179, 0.9776, 0.5737], ["O", 0.5892, 0.8625, 0.7803], ["B", 0.3847, 0.3549, 0.6946], ["O", 0.6573, 0.2728, 0.563], ["B", 0.2718, 0.7271, 0.8331], ["B", 0.318, 0.4646, 0.4961], ["O", 0.0443, 0.9188, 0.3985], ["O", 0.6938, 0.4244, 0.6515], ["B", 0.052, 0.6335, 0.4577], ["O", 0.4399, 0.8759, 0.2781], ["O", 0.2467, 0.6038, 0.8513], ["O", 0.9005, 0.0151, 0.2648], ["O", 0.4901, 0.2582, 0.6148], ["O", 0.66, 0.6338, 0.5722], ["B", 0.8633, 0.6829, 0.4852], ["O", 0.008, 0.701, 0.2649], ["B", 0.6267, 0.5191, 0.8067], ["O", 0.5785, 0.8588, 0.4679], ["H", 0.6408, 0.1337, 0.2216], ["H", 0.6588, 0.8305, 0.2277], ["H", 0.7255, 0.6369, 0.2622], ["H", 0.2856, 0.3742, 0.2074], ["H", 0.0158, 0.3371, 0.9293], ["H", 0.1748, 0.0415, 0.8768], ["H", 0.8309, 0.3459, 0.9019], ["H", 0.2476, 0.9511, 0.8791]]}, "definitions": "The barrier for holes is the channel's valence edge less the insulator's, and that for electrons is the insulator's conduction edge less the channel's. By our own rule, the glass's valence edge passes over one filled level for every 20 anions, which in oxides usually puts it 0.2 to 0.7 eV under the highest, and with nitrogen can put it further. Its conduction edge passes over up to as many empty levels that are spread over fewer than ten atoms.", "run_times": ["r²SCAN and HSE06 on the channel in our DFT code, 2 runs (3 to 12 atoms): 24 to 45 s each on 16 vCPUs (AMD EPYC, Intel Xeon).", "melt, quench and vibrations of the glass with PET-MAD, 6 runs (130 atoms): 1,594 to 1,760 s each on 4 vCPUs (Intel Xeon).", "r²SCAN relaxation of the glass in our DFT code, 6 runs (130 atoms): 505 to 1,236 s each on 16 vCPUs (AMD EPYC, Intel Xeon).", "levels of the glass in our DFT code, once with HSE06 and twice with dielectric-dependent PBE0, 6 runs (130 atoms): 222 to 370 s each on 16 vCPUs (AMD EPYC, Intel Xeon).", "melt and quench of the film with PET-MAD, 16 runs (167 atoms): 1,559 to 3,298 s each on 4 vCPUs (AMD EPYC, Intel Xeon).", "relaxation of the sheet on the film with PET-MAD and D3, 16 runs (203 atoms): 525 to 1,056 s each on 4 vCPUs (AMD EPYC).", "r²SCAN+rVV10 relaxation of the stack in our DFT code, 16 runs (203 atoms): 72 to 227 s each on 16 vCPUs (AMD EPYC, Intel Xeon)."]}